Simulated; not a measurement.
{"material": "amorphous SiO₂/largely crystalline HfO₂ with an oxide layer of 75% Na and 25% Dy", "family": "dipole layers between amorphous silica and largely crystalline hafnia", "design": {"dopant": "Na", "codopant": "Dy", "share": 25}, "added_cations_1e14_per_cm2": {"Dy": 1.81, "Na": 5.44}, "method": "Learned potentials made this structure. NEP89 quenched the two films, and PET-MAD relaxed them, and then, with every mass set to 25 u, melted the middle of the stack at 5000 K, held it at 3200 K for 4.5 ps, cooled it to 1400 K in 9 ps and then to 100 K, and relaxed it. r²SCAN in our DFT code at 500 eV (PAW, Γ point, dipole correction) then relaxed it for up to 12 steps, towards 0.12 eV/Å. Atoms tagged 0 stayed where the potentials put them, and those tagged 2 moved as one body. The undoped stacks' and crystalline oxides' values were calculated beforehand in our DFT code, with the same PAW files. A threshold shift is the vacuum step of a blank, which is the same stack with a layer of HfO₂, less this stack's. The learned potential is poor for open 4f shells, so it melted Y in place of Dy, and only the DFT relaxation tells the two apart. There Dy is trivalent, with its 4f electrons held in the core, so their levels are left out of the gap.", "check_against_measurements": "This method missed its check: for six elements, differences between mean shifts were 0.32 V off, where 0.25 was allowed and predicting no change gives 0.44. That supports a large change's direction, and not its size. The other quantities are unchecked. Measured with Dy alone, in other stacks: about −0.25 V from a 1 nm cap, of which an unknown share reached the interface (Van Elshocht et al., Journal of Vacuum Science and Technology B 27, 209, 2009). No measured shift was compared for Na.", "limits": "There is no silicon channel, gate metal or fixed charge, and the layer was put at the interface by hand. The potentials have no explicit long-range electrostatics. PET-MAD's energies favour large dipoles more than r²SCAN's do, so it probably exaggerates differences between layers. The slab's free faces can set its gap. The melt's height is fixed by an assumed volume for each oxide, which the added thickness mostly repeats.", "note": "This is one small glass. Its step scatters from glass to glass by 0.6 to 1.2 V, depending on the layer, so only the mean of many is a prediction. A state's shares are as our DFT code divides it among the atoms, and another division would give other shares.", "caution": "Some of these results are doubtful; see the notes after them.", "zero_of_the_shifts": "The blank only adds HfO₂ to HfO₂, which should shift nothing, yet its vacuum step lies 0.26 ± 0.05 V from that of the stack with no layer, for an unknown cause. So the zero of these shifts is unsure by about that much, and those from the blank were mostly more negative than the measured ones.", "threshold_shift_of_all_cells_V": {"mean": -1.34, "standard_error": 0.082, "cells": 127, "mean_from_the_stack_with_no_layer": -1.087}, "r2SCAN": {"vacuum_step_hafnia_less_silica_eV": 0.558, "slab_gap_eV": 3.374, "highest_filled_state_shares": {"O": 0.93, "Si": 0.04, "Hf": 0.02, "Na": 0.01, "Dy": 0.0}, "lowest_empty_state_shares": {"O": 0.67, "Si": 0.28, "Hf": 0.0, "Na": 0.04, "Dy": 0.0}, "threshold_shift_V": -2.058, "largest_force_left_eV_per_angstrom": 0.116, "dopants": {"Dy": {"effective_coordination_number": 4.2, "oxygen_bond_angstrom": 2.196, "share_of_its_oxygens_on_Si": 0.5, "share_of_its_oxygens_on_Hf": 0.5}, "Na": {"effective_coordination_number": 3.4, "oxygen_bond_angstrom": 2.307, "share_of_its_oxygens_on_Si": 0.79, "share_of_its_oxygens_on_Hf": 0.26}}, "Si_O_Si_bridges": 42, "oxygens_on_one_Si": 12, "O_O_bonds": 0}, "structure_from_the_learned_potentials": {"cell_angstrom": [10.5, 10.5, 29.0], "elements": "O Si O O O O Si O O O Si O O O Si O O Si O Si O Si O O O Si O Si Si O Si Si O O O O Si O O O O O Si O O O O O Si Si Si Si O O O O O O O O Si O O Si Si Si O O Si O Si O O Hf O Hf Hf Hf Hf O Hf O Hf Hf O O Hf O Hf O Hf O Hf O O Hf O O O Hf O Hf O O O O O O O O O O Hf O O O O O O O O O O O Hf Hf Hf O Hf O O Hf O O O O Hf O Hf O Hf O O O O Na Na Dy O O O O Na Na O Dy Na Na", "tags": "01010000100110100100010101110100001000111101111011010101101111101001001111221122122112121211222211111221222112212122211112221221111212111222212111111111111111", "positions_angstrom": [[2.121, 7.28, 5.495], [6.973, 8.697, 10.08], [10.264, 1.556, 8.23], [10.193, 2.03, 12.011], [2.691, 8.242, 7.984], [8.355, 8.876, 7.049], [4.831, 10.38, 6.378], [0.05, 10.174, 6.269], [4.659, 0.671, 12.812], [6.27, 8.581, 8.617], [0.687, 0.964, 7.006], [2.129, 1.034, 12.264], [9.699, 3.54, 9.869], [10.127, 7.461, 5.866], [0.496, 7.714, 13.17], [0.096, 8.623, 8.282], [5.405, 4.219, 6.644], [5.322, 6.253, 10.41], [1.073, 3.748, 7.834], [0.381, 2.865, 8.989], [3.674, 9.359, 5.8], [8.96, 2.924, 11.277], [3.021, 3.514, 5.972], [8.576, 8.893, 9.912], [0.8, 4.905, 5.511], [3.088, 6.938, 16.04], [6.097, 1.85, 17.618], [5.799, 4.816, 16.073], [0.868, 6.426, 6.078], [2.093, 7.658, 12.52], [1.425, 3.586, 6.259], [3.498, 0.993, 8.601], [4.831, 1.484, 5.904], [4.603, 10.494, 7.971], [6.505, 9.93, 11.046], [6.742, 6.724, 6.887], [9.913, 8.779, 6.819], [4.023, 2.496, 8.203], [3.616, 0.751, 10.186], [2.62, 5.196, 11.387], [8.838, 10.113, 12.165], [8.486, 4.092, 12.177], [6.857, 8.356, 7.131], [4.028, 7.253, 10.667], [10.427, 6.313, 13.56], [7.886, 1.745, 10.819], [5.186, 5.098, 11.514], [1.055, 6.288, 7.697], [2.545, 6.811, 11.242], [3.848, 4.391, 12.26], [1.317, 7.613, 8.587], [9.689, 9.332, 11.025], [0.813, 2.128, 5.856], [0.293, 9.05, 14.043], [2.126, 0.716, 7.749], [3.876, 2.927, 11.509], [1.455, 2.308, 10.068], [6.137, 9.443, 6.135], [7.338, 1.069, 13.317], [1.462, 7.084, 10.065], [3.689, 1.326, 11.763], [0.367, 10.377, 10.583], [3.367, 7.98, 14.929], [5.452, 5.758, 7.258], [7.482, 0.531, 11.835], [3.242, 7.932, 6.466], [4.287, 6.706, 6.651], [6.624, 7.202, 10.685], [4.372, 2.923, 6.66], [5.309, 5.519, 8.864], [0.906, 1.267, 11.26], [10.208, 7.994, 11.686], [4.263, 9.917, 19.804], [7.886, 5.688, 17.923], [2.561, 3.413, 21.484], [4.311, 4.827, 21.97], [4.423, 5.958, 18.479], [9.534, 3.152, 19.311], [4.311, 10.074, 21.984], [6.065, 5.939, 21.69], [5.911, 8.659, 19.416], [9.56, 3.409, 21.488], [0.811, 4.824, 21.97], [2.604, 8.663, 19.318], [4.277, 2.074, 19.45], [2.56, 0.687, 21.688], [9.769, 8.664, 19.337], [4.31, 8.7, 23.455], [0.762, 0.88, 17.652], [7.807, 3.452, 23.443], [4.224, 0.691, 17.813], [1.638, 6.193, 16.212], [9.562, 2.158, 23.072], [2.56, 8.661, 21.5], [4.307, 3.455, 23.441], [0.812, 10.073, 21.984], [5.729, 3.53, 15.19], [4.433, 5.782, 16.213], [3.306, 7.509, 17.598], [0.751, 5.789, 18.022], [4.239, 7.385, 19.854], [7.813, 4.825, 21.973], [0.81, 6.259, 23.501], [7.836, 9.536, 19.726], [4.311, 1.016, 23.5], [6.058, 3.415, 21.486], [6.058, 8.662, 21.5], [0.702, 4.6, 19.802], [6.358, 6.946, 18.464], [0.812, 1.015, 23.502], [0.814, 3.453, 23.441], [9.679, 9.903, 17.814], [2.561, 7.406, 23.079], [4.434, 4.545, 19.909], [7.816, 6.259, 23.504], [9.561, 0.682, 21.692], [6.063, 0.687, 21.69], [9.636, 4.546, 17.697], [5.895, 4.483, 17.745], [0.564, 0.954, 15.701], [1.009, 7.38, 19.208], [9.562, 5.937, 21.686], [9.559, 8.658, 21.499], [4.311, 6.26, 23.499], [6.048, 3.055, 19.324], [7.81, 10.072, 21.986], [6.061, 2.163, 23.071], [0.788, 2.087, 19.431], [2.527, 3.205, 19.334], [7.79, 4.587, 19.685], [0.862, 9.819, 19.899], [2.562, 2.163, 23.069], [2.623, 4.859, 18.159], [2.56, 5.939, 21.685], [2.532, 2.126, 17.572], [4.199, 0.636, 15.871], [7.788, 0.578, 17.899], [7.811, 1.014, 23.505], [9.562, 7.405, 23.079], [0.811, 8.7, 23.455], [6.063, 7.408, 23.081], [2.423, 10.037, 17.819], [7.806, 8.699, 23.457], [3.584, 4.438, 13.77], [9.268, 7.064, 18.17], [8.796, 5.004, 14.266], [2.751, 3.577, 15.62], [9.451, 0.247, 14.496], [7.223, 5.608, 15.974], [5.957, 9.862, 17.864], [7.783, 0.445, 15.887], [9.402, 1.91, 17.718], [2.307, 9.989, 15.144], [4.203, 8.854, 13.118], [7.755, 1.963, 19.599], [5.911, 1.417, 14.944], [9.555, 5.848, 11.444], [3.145, 4.03, 9.537]]}, "structure_after_r2SCAN": {"cell_angstrom": [10.5, 10.5, 29.0], "elements": "O Si O O O O Si O O O Si O O O Si O O Si O Si O Si O O O Si O Si Si O Si Si O O O O Si O O O O O Si O O O O O Si Si Si Si O O O O O O O O Si O O Si Si Si O O Si O Si O O Hf O Hf Hf Hf Hf O Hf O Hf Hf O O Hf O Hf O Hf O Hf O O Hf O O O Hf O Hf O O O O O O O O O O Hf O O O O O O O O O O O Hf Hf Hf O Hf O O Hf O O O O Hf O Hf O Hf O O O O Na Na Dy O O O O Na Na O Dy Na Na", "tags": "01010000100110100100010101110100001000111101111011010101101111101001001111221122122112121211222211111221222112212122211112221221111212111222212111111111111111", "positions_angstrom": [[2.121, 7.28, 5.495], [6.984, 8.701, 10.08], [10.264, 1.556, 8.23], [10.191, 2.073, 11.989], [2.691, 8.242, 7.984], [8.355, 8.876, 7.049], [4.831, 10.38, 6.378], [0.05, 10.174, 6.269], [4.69, 0.675, 12.756], [6.27, 8.581, 8.617], [0.687, 0.964, 7.006], [2.134, 1.065, 12.256], [9.689, 3.549, 9.839], [10.127, 7.461, 5.866], [0.512, 7.692, 13.13], [0.096, 8.623, 8.282], [5.405, 4.219, 6.644], [5.336, 6.256, 10.41], [1.073, 3.748, 7.834], [0.381, 2.865, 8.989], [3.674, 9.359, 5.8], [8.945, 2.934, 11.248], [3.021, 3.514, 5.972], [8.583, 8.912, 9.897], [0.8, 4.905, 5.511], [3.088, 6.909, 15.933], [6.116, 1.851, 17.481], [5.808, 4.841, 15.937], [0.868, 6.426, 6.078], [2.104, 7.678, 12.483], [1.425, 3.586, 6.259], [3.498, 0.993, 8.601], [4.831, 1.484, 5.904], [4.603, 10.494, 7.971], [6.52, 9.926, 11.047], [6.742, 6.724, 6.887], [9.913, 8.779, 6.819], [4.023, 2.496, 8.203], [3.598, 0.747, 10.177], [2.647, 5.205, 11.362], [8.842, 10.121, 12.162], [8.434, 4.111, 12.112], [6.857, 8.356, 7.131], [4.046, 7.262, 10.638], [10.453, 6.272, 13.471], [7.9, 1.732, 10.784], [5.201, 5.111, 11.522], [1.055, 6.288, 7.697], [2.57, 6.817, 11.227], [3.857, 4.391, 12.248], [1.317, 7.613, 8.587], [9.692, 9.353, 11.02], [0.813, 2.128, 5.856], [0.291, 9.004, 14.026], [2.126, 0.716, 7.749], [3.882, 2.939, 11.475], [1.459, 2.32, 10.058], [6.137, 9.443, 6.135], [7.355, 1.112, 13.301], [1.482, 7.075, 10.052], [3.695, 1.34, 11.749], [0.369, 10.403, 10.584], [3.372, 7.971, 14.84], [5.452, 5.758, 7.258], [7.487, 0.544, 11.838], [3.242, 7.932, 6.466], [4.287, 6.706, 6.651], [6.647, 7.198, 10.669], [4.372, 2.923, 6.66], [5.309, 5.519, 8.864], [0.905, 1.294, 11.263], [10.22, 8.007, 11.648], [4.258, 9.911, 19.669], [7.891, 5.692, 17.792], [2.561, 3.417, 21.356], [4.312, 4.831, 21.842], [4.436, 5.954, 18.36], [9.529, 3.161, 19.199], [4.311, 10.079, 21.855], [6.066, 5.943, 21.561], [5.912, 8.646, 19.297], [9.56, 3.414, 21.36], [0.811, 4.829, 21.842], [2.609, 8.644, 19.198], [4.293, 2.072, 19.338], [2.561, 0.691, 21.559], [9.779, 8.648, 19.222], [4.31, 8.705, 23.327], [0.768, 0.851, 17.626], [7.808, 3.456, 23.314], [4.219, 0.682, 17.727], [1.63, 6.182, 16.087], [9.562, 2.163, 22.944], [2.561, 8.665, 21.372], [4.308, 3.459, 23.312], [0.812, 10.077, 21.855], [5.794, 3.563, 15.039], [4.435, 5.784, 16.097], [3.3, 7.489, 17.485], [0.745, 5.788, 17.906], [4.242, 7.375, 19.736], [7.813, 4.829, 21.845], [0.811, 6.263, 23.372], [7.84, 9.538, 19.596], [4.312, 1.02, 23.372], [6.059, 3.419, 21.358], [6.059, 8.667, 21.372], [0.697, 4.612, 19.668], [6.371, 6.936, 18.365], [0.812, 1.019, 23.374], [0.814, 3.458, 23.312], [9.679, 9.868, 17.688], [2.562, 7.41, 22.951], [4.444, 4.54, 19.773], [7.817, 6.263, 23.375], [9.561, 0.686, 21.564], [6.064, 0.692, 21.561], [9.633, 4.54, 17.558], [5.906, 4.482, 17.596], [0.584, 0.953, 15.658], [1.009, 7.381, 19.086], [9.563, 5.941, 21.557], [9.56, 8.663, 21.37], [4.312, 6.264, 23.371], [6.055, 3.057, 19.202], [7.81, 10.077, 21.857], [6.062, 2.167, 22.942], [0.79, 2.103, 19.345], [2.538, 3.215, 19.224], [7.785, 4.585, 19.547], [0.862, 9.836, 19.744], [2.562, 2.168, 22.941], [2.625, 4.852, 18.036], [2.56, 5.944, 21.556], [2.528, 2.102, 17.501], [4.19, 0.662, 15.779], [7.799, 0.548, 17.847], [7.812, 1.018, 23.377], [9.563, 7.41, 22.951], [0.812, 8.705, 23.327], [6.063, 7.412, 22.953], [2.436, 10.008, 17.689], [7.807, 8.703, 23.328], [3.564, 4.443, 13.75], [9.273, 7.05, 18.067], [8.752, 5.034, 14.176], [2.703, 3.464, 15.536], [9.474, 0.203, 14.523], [7.213, 5.669, 15.842], [5.957, 9.854, 17.752], [7.798, 0.4, 15.843], [9.409, 1.884, 17.647], [2.316, 9.951, 15.164], [4.257, 8.936, 13.13], [7.746, 1.956, 19.502], [5.972, 1.436, 14.986], [9.542, 5.859, 11.398], [3.147, 4.027, 9.537]]}, "notes_on_the_results": {"known_limit": "Where our DFT code holds a lanthanide's 4f shell in the core, it uses pslibrary's PAW files with an added f projector. That projector was set by agreement with VASP, so a repeat in VASP isn't wholly independent. "}, "run_times": ["melt and quench of 2 cells with the learned potential PET-MAD, 64 runs (158 atoms): 2,603 to 5,170 s each on 4 vCPUs (AMD EPYC, Intel Xeon).", "r²SCAN relaxation in our DFT code, 127 runs (158 atoms): 119 to 779 s each on 16 vCPUs (AMD EPYC, Intel Xeon).", "HSE06 single point in our DFT code, 4 runs (158 atoms): 431 to 1,361 s each on 16 vCPUs (AMD EPYC, Intel Xeon)."]}